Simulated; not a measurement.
{"formula": "Th(TeO3)2", "space_group": "P2_1/c", "property": "electric field gradients and quadrupole couplings", "method": {"name": "r²SCAN", "program": "dft", "known_error": "In our tests on 74 crystals, 83 quadrupole couplings of various elements lay typically 10% from the measured ones, and within 25% four times in five, though small ones can be far off."}, "notes": ["The gradients are for atoms at rest. Vzz is the tensor's principal value of largest size. A coupling is the size of eQVzz/h, for the isotope's tabulated quadrupole moment Q (Stone, IAEA, INDC(NDS)-0833, 2021). A site's number counts its element's sites in the structure's order.", "Spin–orbit coupling is left out, which can move the gradients at and beside Th and Te. In our tests it moved some heavy elements' by next to nothing, and Bi's in Bi₂Se₃ by over half.", "We haven't compared a gradient at Th with measurement, so the known error doesn't cover it.", "The remaining notes are on the crystal's structure and ground state.", "The gap in r²SCAN is typically 20 to 30% too narrow, by our tests."], "structure": {"cell": {"a": 7.228, "b": 11.294, "c": 8.701, "beta": 124.44}, "sites": [["Th", "4e", 0.2497, 0.0928, 0.0086], ["Te", "4e", 0.2231, 0.074, 0.4576], ["Te", "4e", 0.3014, 0.7222, 0.5654], ["O", "4e", 0.0306, 0.0194, 0.707], ["O", "4e", 0.0716, 0.2192, 0.3967], ["O", "4e", 0.1147, 0.5979, 0.5473], ["O", "4e", 0.3468, 0.0984, 0.3182], ["O", "4e", 0.4625, 0.7478, 0.3205], ["O", "4e", 0.4926, 0.5994, 0.5838]], "relaxed_in": "r²SCAN", "starting_structure": "a calculated one from the Materials Project"}, "values": {"sites": {"Th": {"Vzz_1e21_V_per_m2": 27.3, "asymmetry": 0.28, "isotope": "229Th", "quadrupole_coupling_size_MHz": 2052, "highest_NQR_line_MHz": 606}, "Te1": {"Vzz_1e21_V_per_m2": -46.6, "asymmetry": 0.11}, "Te2": {"Vzz_1e21_V_per_m2": -49.0, "asymmetry": 0.32}, "O1": {"Vzz_1e21_V_per_m2": 9.66, "asymmetry": 0.11, "Vzz_axis": "towards a neighbouring Te", "isotope": "17O", "quadrupole_coupling_size_MHz": 5.98, "highest_NQR_line_MHz": 1.79}, "O2": {"Vzz_1e21_V_per_m2": 9.99, "asymmetry": 0.12, "Vzz_axis": "towards a neighbouring Te", "isotope": "17O", "quadrupole_coupling_size_MHz": 6.19, "highest_NQR_line_MHz": 1.85}, "O3": {"Vzz_1e21_V_per_m2": 9.98, "asymmetry": 0.1, "Vzz_axis": "towards a neighbouring Te", "isotope": "17O", "quadrupole_coupling_size_MHz": 6.18, "highest_NQR_line_MHz": 1.85}, "O4": {"Vzz_1e21_V_per_m2": 10.2, "asymmetry": 0.06, "Vzz_axis": "towards a neighbouring Te", "isotope": "17O", "quadrupole_coupling_size_MHz": 6.34, "highest_NQR_line_MHz": 1.9}, "O5": {"Vzz_1e21_V_per_m2": 10.3, "asymmetry": 0.03, "Vzz_axis": "towards a neighbouring Te", "isotope": "17O", "quadrupole_coupling_size_MHz": 6.35, "highest_NQR_line_MHz": 1.91}, "O6": {"Vzz_1e21_V_per_m2": 10.2, "asymmetry": 0.25, "Vzz_axis": "towards a neighbouring Te", "isotope": "17O", "quadrupole_coupling_size_MHz": 6.29, "highest_NQR_line_MHz": 1.86}}}, "ground_state": {"method": "r²SCAN", "program": "dft", "energy_above_hull_meV_per_atom": 0, "magnetic_order": "none"}, "notes_on_the_results": {"notes": ["By Löwdin's projections, O4's p orbital along the axis of Vzz holds 1.47 electrons, and the two across it 1.78 each on average; O5's p orbital along the axis of Vzz holds 1.48 electrons, and the two across it 1.78 each on average; O6's p orbital along the axis of Vzz holds 1.48 electrons, and the two across it 1.76 each on average. These counts move charge from anions to cations, so they compare only between sites with like neighbours, and to about 0.03 electron. In our tests such counts followed large changes of a gradient, but not always those of about 10%."]}, "run_times": {"this_property": ["r²SCAN single point with electric field gradients (36 atoms, 90 k-points): 29 s on 16 vCPUs (AMD EPYC).", "r²SCAN single point (36 atoms, 90 k-points): 41 s on 16 vCPUs (AMD EPYC).", "Together these used 19 vCPU-minutes."]}}